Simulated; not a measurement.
{"formula": "MnB", "space_group": "Pnma", "property": "relaxed structure and ground state", "method": {"name": "BEEF-vdW", "program": "VASP 6.6.1", "in_general": "The crystal is relaxed with density functional theory in VASP, a plane-wave PAW code, using BEEF-vdW, a nonlocal van der Waals functional that was trained on molecules, solids and surfaces, with spin. DFT starts from a learned potential's guess (PET-MAD or PET-OMat) where that lies near the starting structure, and from the starting structure too where the guess goes far. A few collinear magnetic orders are tried wherever a moment survives, and the relaxation keeps the starting symmetry unless such an order lowers it. All this is at 0 K, for perfectly ordered crystals, without zero-point energy, spin–orbit coupling or a Hubbard U. VASP gives the energies, forces and stresses, and our own optimiser moves the atoms and the cell, with the stress corrected for the finite cutoff."}, "structure": {"cell": {"a": 5.473, "b": 2.979, "c": 4.128}, "sites": [["Mn", "4c", 0.1749, 0.25, 0.1226], ["B", "4c", 0.0336, 0.25, 0.615]], "relaxed_in": "BEEF-vdW", "starting_structure": "a measured one from the Crystallography Open Database", "before_relaxation": {"space_group": "Pnma", "cell": {"a": 5.563, "b": 2.977, "c": 4.147}, "sites": [["Mn", "4c", 0.1759, 0.25, 0.1208], ["B", "4c", 0.0341, 0.25, 0.6128]]}}, "values": {"volume_Å3_per_atom": 8.41, "density_g_per_cm3": 6.49, "formation_energy_eV_per_atom": -0.51, "band_gap_eV": 0.0, "magnetic_order": "ferromagnetic", "net_spin_moment_μB_per_formula_unit": 1.94, "largest_atomic_spin_moment_μB": 1.94}, "measured": ["Measured at 300 K: a = 5.563 Å, b = 2.977 Å and c = 4.147 Å (Bocarsly et al., Chemistry of Materials, 2019; COD 4003013). The relaxed volume is 2.0% smaller. In the measured cell, the relaxed fractional coordinates put every atom within 0.01 Å of its measured place."], "notes_on_the_results": {"notes": ["Relaxed MnB: space group Pnma, 8 atoms in the primitive cell, 8.41 Å³ per atom, 6.49 g/cm³", "Neighbours: Mn has 7 B at 2.17 to 2.23 Å and 10 Mn at 2.63 to 2.98 Å. B has 2 B at 1.80 Å (111° apart) and 7 Mn at 2.17 to 2.23 Å.", "Formation energy: −0.510 eV per atom, from α-Mn (space group I-43m, taken as ferrimagnetic, unlike the real metal) and α-rhombohedral B (space group R-3m).", "Magnetism: ferromagnetic, with a net moment of 1.94 μB per formula unit (μ₀M = 1.342 T). The moments within atomic spheres, whose radii are about 0.4 of each atom's shortest bond and so grow with it, are Mn 1.94, B −0.07 μB.", "This is the lowest state found from 18 collinear starts. On the structure relaxed from parallel spins, rougher runs with fewer k-points give the states these energies in meV per Mn, by the share of Mn–Mn pairs that are opposed: parallel, 0; none at 2.63 Å and half at 2.67 Å, +92; half at 2.63 Å, half at 2.67 Å and none at 2.93 Å, +119; half at 2.63 Å, half at 2.67 Å and half at 2.93 Å (1.3 to 1.7 μB on Mn), +162; all at 2.63 Å and none at 2.67 Å, +186. With each relaxed and with the full k-points, the best other state lies 86 meV per Mn higher. The list leaves out further states, from +179 up.", "Band gap (BEEF-vdW): none, so it is a metal. The density of states at the Fermi level, averaged over about 0.1 eV, is 0.38 per eV per atom. Its spin polarisation is 19%, in favour of the majority spin."]}, "run_times": {"this_calculation": ["VASP, BEEF-vdW single point, 16 runs (8 atoms): from 30 s (72 k-points, spin-polarised, light settings) to 95 s (384 k-points, spin-polarised, light settings) on 16 vCPUs, summing to 18 min.", "VASP, BEEF-vdW single point, 11 runs (16 atoms, spin-polarised): from 2.2 min (200 k-points, light settings) to 6.3 min (350 k-points) on 32 vCPUs, summing to 41 min.", "The learned potential PET-OMat, finite-difference Hessian to precondition DFT's relaxation, 5 runs: from 7 s to 12 s (both of those: 8 atoms) on 4 vCPUs, summing to 45 s.", "VASP, BEEF-vdW relaxation, 2 runs (8 atoms, spin-polarised): 5.3 min (280 k-points, 4 steps) and 5.7 min (660 k-points, 3 steps) on 16 vCPUs.", "VASP, BEEF-vdW relaxation, 3 runs (16 atoms, spin-polarised): from 10 min (150 k-points, 4 steps) to 22 min (336 k-points, 3 steps) on 32 vCPUs, summing to 47 min.", "VASP, BEEF-vdW single point with band energies (8 atoms, 660 k-points, bands at 290 k-points, spin-polarised): 5.0 min on 16 vCPUs (AMD EPYC).", "Together these used 56 vCPU-hours."]}}